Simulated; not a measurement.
{"formula": "Ba2NiAgZn6", "space_group": "Fm-3m", "property": "optical response and colour of a metal", "method": {"name": "r²SCAN", "program": "dft", "known_error": "In our tests on 21 metals, its reflectance near 633 nm missed the measured one by 4 percentage points in the median, but by 19 to 28 in copper, TiN and AuAl₂, and in an earlier test by 38 in VN."}, "notes": ["The spectrum is that of independent particles, without local fields or spin–orbit coupling. The free electrons' damping isn't calculated, but taken as 0.1 eV. The transitions between bands are smeared by 0.1 eV, and their lifetimes, which would smooth peaks and dips, are left out.", "A reflectance is a flat surface's at normal incidence, and the colour is that of its mirror reflection in daylight. They and ε are means over polarisations. The film is free-standing and has that mean ε, and the sunlight is AM1.5G. The sphere is far smaller than the wavelength, and a value for a range is a mean over photon energy.", "The lowest plasmon is taken as the first energy at which ε₁ rises through zero with an ε₂ under 2, or under 5 if that zero is sharp. The strongest peak of energy loss can lie far higher. Over 8 eV ε₁ often grazes zero, so the plasmon can be many eV wide, and another zero could have counted. Its energy hasn't been tested against measurement."], "structure": {"cell": {"a": 9.696}, "sites": [["Ba", "8c", 0.25, 0.25, 0.25], ["Ni", "4a", 0, 0, 0], ["Ag", "4b", 0.5, 0.5, 0.5], ["Zn", "24e", 0.2379, 0, 0]], "relaxed_in": "r²SCAN", "starting_structure": "a calculated one from the Alexandria database"}, "values": {"unscreened_plasma_energy_of_free_electrons_eV": 3.93, "lowest_plasmon_eV": 10.41, "interband_onset_eV": null, "reflectance_percent": {"450 nm": 59, "550 nm": 59, "633 nm": 57, "650 nm": 56}, "permittivity_at_633_nm": {"ε1": 5.5, "ε2": 28}, "interband_ε2": {"0.5 eV": 10, "0.75 eV": 27, "1 eV": 8.3, "1.25 eV": 8.8, "1.5 eV": 12, "2 eV": 28, "3 eV": 11, "5 eV": 4.8}, "colour_CIELAB": {"L*": 81, "a*": -2, "b*": 0, "C*": 2}, "sunlight_absorbed_by_an_opaque_piece_percent": 46, "daylight_through_a_10_nm_film_percent": 18, "absorption_of_a_small_sphere_in_water_um2_per_um3": {"400 to 700 nm": 16, "700 to 1350 nm": 6.3}, "mean_interband_ε2_from_800_to_2500_nm": 14}, "ground_state": {"method": "r²SCAN", "program": "dft", "energy_above_hull_meV_per_atom": 117, "magnetic_order": "none"}, "notes_on_the_results": {"notes": ["The mean ε₁ first rises through zero at 1.07 eV, but with an ε₂ of 8.7 that is too damped to count as a plasmon. The lowest zero that is sharp, or has little loss, is the plasmon at 10.41 eV.", "Up to 8 eV, the mean ε₂ of the transitions between bands has local peaks of 30 at 0.7 eV and 28 at 2.0 eV. It is already over 1 at 0.3 eV, the lowest energy that is looked at, so no onset is given. A clear window, in which it stays under 1 just above the plasmon, is looked for only where the plasmon lies under 5 eV.", "Between 0.5 and 5 eV, a small sphere of it in water absorbs with its most prominent peak at 1.04 eV, where its cross-section for each volume is 12 μm² per μm³ and ε is −2.0 + 9.1i. By 5 eV that cross-section has risen further, to 110. The sphere's plasmon needs ε₁ near −3.5 and a small ε₂."]}, "run_times": {"this_property": ["r²SCAN single point with independent-particle optics (10 atoms, 7×7×7 k-mesh, 146 bands, k·p interpolation between the k-points): 85 s on 4 vCPUs (Intel Xeon)."]}}